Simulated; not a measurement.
{"formula": "Hf5Al3N", "space_group": "P6_3/mcm", "property": "core-level shift in X-ray photoemission", "of": {"line": "Hf 4f", "reference": "hafnium, in space group 194"}, "method": {"name": "r²SCAN without spin–orbit coupling, with a core electron lifted to the Fermi level on one atom in a supercell of 108 atoms, and the valence electrons relaxed (ΔSCF). Our own script subtracts the reference crystal's result", "program": "VASP 6.6.1", "known_error": "In our tests on 43 lines of metals it missed the measured shifts by 0.3 eV on average, and Pd's and Pt's in intermetallics were about 0.6 too high."}, "notes": ["The sites of Hf are numbered as the structure lists them, and a value without a site is the mean over its atoms.", "A positive shift is a higher binding energy than the reference's. The initial-state part is from the level's depth in the ground state, and the screening part is positive where the hole is screened less well than in the reference. Satellites, vibrations and surfaces are left out.", "The level's depth is from the crystal's own cell, and the screening part from two runs of the supercell with the same settings, with the hole and without. There the hole's atom is a species of its own, and the others may have softer PAW files.", "The reference was calculated at its measured structure."], "values": {"binding_energy_from_the_fermi_level_eV": 14.0, "binding_energy_shift_eV": -0.2, "initial_state_part_eV": -0.28, "screening_part_eV": 0.08, "binding_energy_from_the_fermi_level_by_site_eV": {"Hf1": 13.56, "Hf2": 14.29}, "binding_energy_shift_by_site_eV": {"Hf1": -0.64, "Hf2": 0.09}, "initial_state_part_by_site_eV": {"Hf1": -0.62, "Hf2": -0.05}, "screening_part_by_site_eV": {"Hf1": -0.01, "Hf2": 0.14}, "counted_from": "the Fermi level", "reference_counted_from": "the Fermi level"}, "structure": {"cell": {"a": 8.053, "c": 5.651}, "sites": [["Hf", "4d", "1/3", "2/3", 0], ["Hf", "6g", 0.225, 0, 0.25], ["Al", "6g", 0.5962, 0, 0.25], ["N", "2b", 0, 0, 0]], "relaxed_in": "r²SCAN", "starting_structure": "a calculated one from the Materials Project"}, "ground_state": {"method": "r²SCAN", "program": "our DFT code", "energy_above_hull_meV_per_atom": 50, "magnetic_order": "none"}, "run_times": {"this_property": ["VASP, r²SCAN ground state with its core levels, 2 runs: 29 s (2 atoms, 5,733 k-points) and 3.8 min (18 atoms, 324 k-points) on 16 vCPUs (AMD EPYC).", "VASP, r²SCAN ΔSCF core-level binding energy from a ground state and a core-hole run, 3 runs: from 8.0 min (36 atoms, 48 k-points) to 98 min (108 atoms, 3×3×3 k-mesh) on 16 vCPUs (AMD EPYC), summing to 2.7 h.", "Together these used 44 vCPU-hours.", "Its runs, timed or not, include those on its reference."]}}